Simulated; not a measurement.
{"formula": "KAsO3", "space_group": "Pbcn", "property": "effective masses", "method": {"name": "r²SCAN without spin–orbit coupling or phonons, as the bare bands' conductivity masses, averaged over each edge's carriers at 300 K", "program": "The DFT code and BoltzTraP2 26.3.1", "known_error": "We have no test on bands as narrow as its holes', whose masses depend strongly on the functional, and whose real carriers often hop as small polarons, while in our tests the electrons' masses of 12 semiconductors were 8% off HSE06's."}, "notes": ["A carrier's mass is the harmonic mean over directions.", "The distance to the next band is the least at one k-point, among the states within 0.1 eV of the edge.", "Values are capped at 50 mₑ. A heavier mass is only rough, and the interpolation's noise can make it far too light.", "The remaining notes are on the crystal's structure and ground state.", "The gap in r²SCAN is typically 20 to 30% too narrow, by our tests."], "structure": {"cell": {"a": 11.373, "b": 11.504, "c": 4.904}, "sites": [["K", "4c", 0, 0.1098, 0.25], ["K", "4c", 0, 0.6896, 0.25], ["As", "8d", 0.2304, 0.4114, 0.2192], ["O", "8d", 0.1263, 0.1002, 0.7475], ["O", "8d", 0.1393, 0.3058, 0.2891], ["O", "8d", 0.1865, 0.4582, 0.8895]], "relaxed_in": "r²SCAN", "starting_structure": "a measured one from the Crystallography Open Database"}, "values": {"electron_mass_mₑ": 0.6, "electron_masses_by_direction_mₑ": {"along c": 0.52, "along b": 0.63, "along a": 0.66}, "electron_density_of_states_mass_mₑ": 0.59, "effective_density_of_conduction_states_at_300_K_per_cm3": 1.1e+19, "conduction_bottom_at": "Γ", "distance_to_the_next_conduction_band_eV": 0.56, "hole_mass_mₑ": 9.7, "hole_masses_by_direction_mₑ": {"along a": 3.6, "along c": "over 50", "along b": "over 50"}, "hole_density_of_states_mass_mₑ": 20, "effective_density_of_valence_states_at_300_K_per_cm3": 2.3e+21, "valence_top_at": "Γ", "distance_to_the_next_valence_band_eV": 0.0}, "ground_state": {"method": "r²SCAN", "program": "dft", "energy_above_hull_meV_per_atom": 0, "magnetic_order": "none"}, "notes_on_the_results": {"notes": ["Holes, whose edge lies at Γ: 3.59 mₑ along a, 61 along c and 71 along b, with a harmonic mean of 9.70. Their density-of-states mass, with all bands and valleys, is 20.3 mₑ. Two bands meet at the edge, to within 5 meV."]}, "run_times": {"this_property": ["r²SCAN single point with band energies, 6 runs (40 atoms, 16 k-points): from 18 s (bands at 9 k-points) to 2.5 min (bands at 320 k-points) on 16 vCPUs (Intel Xeon), summing to 7.6 min.", "r²SCAN single point with band energies (40 atoms, 16 k-points, bands at 1 k-point): 34 s on 4 vCPUs (Intel Xeon).", "BoltzTraP2, band interpolation and Boltzmann transport (40 atoms, 18 bands, 391 irreducible k-points): 10 s on 4 vCPUs (AMD EPYC).", "Together these used 2.1 vCPU-hours."]}}